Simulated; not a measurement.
{"formula": "Ba3Rh2HfO9", "space_group": "P-3m1", "property": "magnetic ground state among collinear orders", "method": {"name": "r²SCAN", "program": "dft", "known_error": "On oxides and halides that come out as metals without a U in our tests, it told rightly whether a magnet has a net moment or is an antiferromagnet in 25 of 44, and gave moments to 32 of 38 that have no magnetic order. Its competing phases and elements may have used any of our builds. Put on one zero, their energies agreed within 0.13 meV per atom in nine of ten, but about one magnetic run in fifty ended in another state."}, "notes": ["The moments are spins alone, and a site's is that within a sphere whose radius is about 0.4 of its atom's shortest bond. That holds only a third to three quarters of a 4d or 5d ion's spin.", "A label such as O1 counts that element's sites, in the structure's order.", "The values with spin–orbit coupling rest on a further run, with no atom moved and the spins started along c. All the others leave it out.", "Without a U, r²SCAN can turn an insulating oxide or halide with moments into a metal.", "The magnetic orders were compared without spin–orbit coupling, which is strong on Rh, and can change which is lowest.", "r²SCAN can give a metal moments that are too large, or that the real one lacks, and can choose the wrong order."], "caution": "Some of these results are doubtful; see the notes after them.", "structure": {"cell": {"a": 5.732, "c": 7.038}, "sites": [["Ba", "1a", 0, 0, 0], ["Ba", "2d", "1/3", "2/3", 0.3226], ["Rh", "2d", "1/3", "2/3", 0.835], ["Hf", "1b", 0, 0, 0.5], ["O", "3e", 0.5, 0, 0], ["O", "6i", 0.17, 0.83, 0.6697]], "relaxed_in": "r²SCAN", "starting_structure": "a calculated one from the Alexandria database"}, "values": {"magnetic_order": "ferromagnetic", "kind_of_order_is_decided_in_this_method": true, "net_moment_μB_per_formula_unit": 2.0, "magnetisation_T": 0.12, "site_moments_μB": {"Rh": 0.49, "O1": 0.17, "O2": 0.04}, "spin_polarisation_at_fermi_level_percent": -100, "whole_band_gap_of_the_insulating_spin_eV": 1.03, "with_spin_orbit": {"sizes_of_spin_moments_μB": {"Rh": 0.48, "O": {"from": 0.04, "to": 0.17}}, "net_spin_moment_μB_per_formula_unit": 1.97}, "without_it_on_the_same_k_points": {"sizes_of_spin_moments_μB": {"Rh": 0.49, "O": {"from": 0.04, "to": 0.17}}, "net_spin_moment_μB_per_formula_unit": 2.0}, "list_of_orders": [{"order": "parallel spins", "energy_meV_per_magnetic_atom": 0}, {"order": "spins opposed in none of the Rh–Rh pairs at 4.04 Å and all at 5.76 Å", "energy_meV_per_magnetic_atom": 11.7}, {"order": "spins opposed in 1/6 of the Rh–Rh pairs at 4.04 Å and 1/3 at 5.76 Å", "energy_meV_per_magnetic_atom": 22}, {"order": "spins opposed in 1/3 of the Rh–Rh pairs at 4.04 Å and 1/3 at 5.76 Å", "energy_meV_per_magnetic_atom": 32}]}, "ground_state": {"method": "r²SCAN", "program": "dft", "energy_above_hull_meV_per_atom": 39}, "notes_on_the_results": {"notes": ["By their coarse meshes of k-points, the list's energies can be several meV off.", "The polarisation is averaged over about 0.1 eV, and is negative since it favours the minority spin.", "The pairs that O bridges at over 140° are Rh–O–Rh at 4.04 Å (180°).", "This is the lowest state found from 17 collinear starts. The list's distances and energies, per Rh, are from rougher runs with fewer k-points, on the structure relaxed from parallel spins. With the two compared states relaxed and with the full k-points, the best other state lies 14.0 meV per Rh higher. The list leaves out further states, from +41 up.", "The Rh ions lie on a symmetry axis and, by a rough count from the net moment, may have their d level partly filled. Uniform strains that split it led to no clearly lower state, but no run started from a Jahn–Teller distortion that alternates from ion to ion. So r²SCAN could have missed a gap that needs such a distortion, or an order of the orbitals or charges.", "The ground state's Fermi level lies about 0.3 eV below a gap of about 0.4 eV, with 2 holes between them for every 15 atoms. It is a half-metal, with its gap in the majority spin."]}}